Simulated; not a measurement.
{"film": "amorphous In–Hf–Zn oxide (In:Hf:Zn = 3:1:2)", "defect": "one added H", "series": "Added H atoms in amorphous In–Hf–Zn oxide (In:Hf:Zn = 3:1:2), from site to site", "method": "Plane-wave PAW DFT in our DFT code, at the one k-point (¼, ¼, ¼) and at the film's own fixed lattice. r²SCAN found the structures, with the middle of a smooth cutoff at 330 eV in the searches and then at 540 eV. HSE06, DD-PBE0 and HISS are single points at those structures, at 510 eV. DD-PBE0 has 1/ε∞ = 0.251 of exact exchange, by the film's calculated ε∞, and HISS is a double range-separated hybrid. An even number of electrons was relaxed without spin, and then tested for a lower magnetic state in r²SCAN, but in the hybrids only at saddles with a narrow gap. \"HSE06, relaxed\" is no single point, but has each structure converged again in HSE06. At each charge DFT relaxed starting structures about the site, and for a full shell that stayed there a learned potential proposed more. The lowest form at the site was taken, which needn't be the lowest in the cell. Where hops were searched, it then settled, step by step, into any lower minimum that it reaches with its electrons kept, either over less than 0.2 eV or, if that minimum is no hop away, by a way no higher than its lowest hop. Values are for the settled form unless they say otherwise. H was searched throughout one sphere, of radius 3.5 Å about an O, so its forms lie at different places. At +1 it's a hydroxyl. At −1 it was searched as H⁻ on metal, and separately as a hydroxyl beside two electrons that metals trap within 4.2 Å of the H, and a level takes the lower of those in each method unless it says otherwise. That second search mostly began by drawing two metals together as the O between them made way, or by making room for a lone pair on any Sn, Sb or Ge. It had no learned potential, hops or settling, so how fast its form arises is unknown, and charge 0 wasn't started from it. A formation energy has the Fermi level at the conduction edge, counts O from ½O₂ and H from ½H₂ at rest, and has Kumagai and Oba's correction for a charge's images. A level (q/q′) is the Fermi level at which those charges tie. Levels are counted from the same method's conduction edge in the perfect cell, with its atoms at rest, so a negative one is in the gap and a positive one in the band. That edge is at Γ, from a 2×2×2 mesh. Electrons that spread over more than a quarter of the atoms are the band's, and give no value. Atoms' shares and charges, lengths and harmonic wavenumbers are r²SCAN's. A free energy adds the ideal gas and three modes for each atom that comes or goes, and no other change in the film's vibrations or edges. To see whether the glass itself had relaxed, each full shell's form was undone, with any missing O put back in the best of up to 25 holes. A form one hop away wasn't, and may include such a gain. It's the end of one of the lowest few hops, and others may end lower. A metal counts as bonded to O and to H within 2.65 and 2.45 Å for In, 2.75 and 2.45 Å for Hf and 2.5 and 2.25 Å for Zn. A bond to O is broken or made if it passes that by 0.15 Å on both sides. Coordinates are in Å from the O, the vacant site, the H or the middle of two H.", "film's_making": "The film is modelled by 6 cubic and periodic cells of 145 atoms, with no surface and no hydrogen of their own. They're fully oxidised (In at +3, Hf at +4, Zn at +2), so no cation dopes them, and they have no carriers. A learned potential cooled each from a melt, at 30 K/ps from 1,900 to 700 K, at no pressure. Its cations began mixed at random, and cells so small can't show whether they would separate. 1 more of this film's cells was dropped for beginning to crystallise. r²SCAN relaxed the cells to zero pressure, though a cube keeps a shear stress, mostly of 1 to 2 GPa, and aged them: it put a vacancy (neutral, and +2) or a proton at each O, or a hydride beside each metal atom, relaxed, undid that and relaxed again, and kept forms that were over 0.04 eV lower with no O–O or metal–metal bond. A wider search can still find lower ones. A sputtered or ALD film isn't made so, and its structure may differ.", "known_errors": "A random sample of defects was repeated, across some tens of amorphous oxides of In or Sn with various other cations. At the same structures, 34 r²SCAN levels differed in VASP by 0.03 eV, and 70 formation energies by 0.05 (root mean squares; 2 and 4% of the gap). From each method's conduction edge, 136 levels lay on average 0.53 eV higher in r²SCAN than in the RPA with G₀W₀'s edge, and 0.38 higher in HSE06 (20 and 14% of G₀W₀'s gap). DD-PBE0's and HISS's differed from the RPA's by 2 and 4% of it (root mean squares), though their gaps are 19 and 23% wider. None of those was a one-electron level, or that of a hydroxyl's own search. At 16 sites in ten oxides with other cations than In, Ga and Zn, about 50% more starts were added to r²SCAN's search for a hydroxyl at −1. Fourteen kept their energy within 0.05 eV. One came out 0.09 eV higher, and one 0.74 lower, which lowers its level by about a third of r²SCAN's gap. The following tests are of the same methods in amorphous In–Ga–Zn oxides. At 34 sites r²SCAN's search was repeated with twice the effort and another seed. Of their 60 forms, 49 kept their energy within 0.05 eV. Seven came out lower, by up to 0.4 eV (about 30% of r²SCAN's gap), and four higher, by up to 0.75. Forms in five compositions were relaxed again in cells eight times as large, in r²SCAN at the lower cutoff and with no new search. Some bare vacancies then gave their electrons to the band, and fell by 0.4 to 1.5 eV (30% of r²SCAN's gap or more), so the small cell can hold forms that a film wouldn't. They were all three neutral ones whose filled level lay within 0.3 eV of the conduction edge, three of 13 from there to 0.7, and seven of nine at +1 within 0.6, but none of 13 deeper forms. With electrons kept at the defect, 39 levels moved by 0.05 eV (root mean square; 4% of that gap), and 81 formation energies by 0.06, but 20 others, in which more than five atoms move over 0.5 Å, by 0.18 (15%). Those tests were made before the hydroxyl was searched at −1. With about twice the starts its energy stayed within 0.05 eV at 17 of 24 sites, fell at six, by up to 0.3 eV (about 25% of r²SCAN's gap), and rose at one, by 0.4. A site then also starts from the whole cell's other minima, which lowered about one in eight, by a median of 0.3 eV and up to 1.2. Others may be missed by as much. In cells eight times as large, 20 forms with two electrons trapped beside one H were relaxed again too. Five of the nine whose filled level lay over r²SCAN's conduction edge or within 0.3 eV of it gave them to the band, but none of 11 deeper ones. With their electrons kept, their levels moved by 0.05 eV (root mean square; 3% of r²SCAN's gap). With the hydroxyl, 13 r²SCAN levels differed in VASP by 0.02 eV (2% of the gap), and 11 lay on average 0.57 eV over the RPA's, HSE06's 0.36 over, DD-PBE0's 0.04 under and HISS's 0.06 over (19, 12, 1 and 2% of G₀W₀'s gap). The correction for images puts its whole charge at the H, which by a model of two point charges lowers its level by about 0.02 eV.", "lab_check": "Nothing that this method gives for defects in this film has been checked against measurements. Against six measured amorphous oxides with Sn or Mg, HSE06's gaps were on average 31% too narrow, and HISS's and DD-PBE0's 12 and 15% off (root mean squares). What follows is of the same method in oxides of In, Ga and Zn alone. We found no measured thermodynamic level or formation energy of this defect in an amorphous film, so those and their trends with composition are unchecked. r²SCAN and HSE06 make H a shallow donor in crystalline ZnO, In₂O₃ and β-Ga₂O₃, as H or muonium is observed to be, while DD-PBE0 and HISS put its (+1/−1) level 0.3 eV under β-Ga₂O₃'s conduction edge. In dense amorphous InGaZnO₄ each method makes the lowest H⁺ stabler than the lowest H⁻ up to the conduction edge, in all eight cells, and in HSE06 no neutral atom was stable at any of 58 sites, as measured carriers and muons imply. A hydroxyl beside two trapped electrons, which was searched after that check, is stabler than the cell's lowest H⁺ at the edge in one of them in DD-PBE0 and HISS, and in none in r²SCAN or HSE06. With no bar set, H⁻'s filled level there (at the 50 or so sites where it stood out from the valence band) was on average 27% shallower in HSE06 than a measured state that grows with H but may be OH's, and 3 to 6% deeper in HISS and DD-PBE0. Five of hydrogen's harmonic wavenumbers in crystalline ZnO and In₂O₃ were 5.3% from measured ones in r²SCAN (root mean square, with the stretches' anharmonicity taken out), which just misses our bar of 5%. HSE06's gap of amorphous InGaZnO₄ is 21% under measured ones, and DD-PBE0's and HISS's are 8 to 9% over.", "cell": {"atoms": "In30 Hf10 Zn20 O85", "side_Å": 12.27, "film's_density_g/cm³": 7.16}, "site": "cell 4, site 114, an O that was chosen at random, apart from its cell's others", "cell's_gap_eV": {"r²SCAN": 1.33, "HSE06": 2.31, "DD-PBE0": 3.03, "HISS": 3.18, "HSE06, relaxed": 2.39}, "calculated_static_permittivity_in_the_correction": 17.2, "charges": [{"charge": "+1", "starting_structures": "61, of which 16 went to another place or bonding", "hydrogen_is": "a hydroxyl", "hydrogen": [{"nearest_O_Å": 0.97, "next_O_Å": 2.05, "between_those_O_Å": 2.72, "nearest_O's_metals": "Zn at 1.99 Å (5 O), Zn at 2.14 Å (5 O), Zn at 2.16 Å (5 O)", "Bader_charge_e": 0.56}], "from_the_chosen_site_Å": 4.9, "film's_change": {"furthest_move": "O by 0.49 Å"}, "atoms_within_3.5_Å_xyz": "H 0.00 0.00 0.00; O -0.80 -0.19 0.51; O 1.81 -0.92 0.27; Zn -1.53 -1.10 -1.28; Zn 0.45 -1.33 1.85; Zn -1.43 1.68 0.84; O -1.21 0.83 -2.03; In 2.60 0.97 -0.21; O 1.42 1.49 -2.06; O 0.01 -1.75 -2.45; In 1.71 -2.21 -1.37; O -0.64 3.29 -0.19; O -0.10 -0.21 3.36; In 0.29 0.15 -3.46", "H's_wavenumbers_cm⁻¹": [3653, 932, 669], "formation_energy_eV": {"r²SCAN": -0.61, "HSE06": -0.51, "DD-PBE0": -0.19, "HISS": -0.23, "HSE06, relaxed": -0.47}, "of_which_the_images'_correction_in_r²SCAN_eV": 0.09, "to_add_for_a_free_energy_eV": {"for its H, against 0.05 bar of H₂": {"250 °C": 0.56}}}, {"charge": "0", "searched_without": "any start from the hydroxyl beside trapped electrons, which with one electron may be a form too, and the lowest", "starting_structures": "2, of which 1 trapped their charge elsewhere in the film and 1 gave electrons to the conduction band", "no_form": "r²SCAN found none here, and the hybrids weren't tried."}, {"charge": "−1", "searched_as": "H⁻ on metal", "starting_structures": "45, of which 11 went to another place or bonding and 11 gave electrons to the conduction band", "hydrogen_is": "H on metal", "hydrogen": [{"nearest_O_Å": 2.401, "its_metals": "In at 1.89 Å (5 O), In at 1.94 Å (5 O)", "Bader_charge_e": -0.48}], "from_the_chosen_site_Å": 3.43, "film's_change": {"furthest_move": "O by 0.47 Å", "bonds_broken": "2 Zn–O", "bonds_made": "1 Zn–O"}, "atoms_within_3.5_Å_xyz": "H 0.00 0.00 0.00; In 0.88 1.09 -1.27; In 0.02 0.84 1.75; O -1.91 -0.39 1.40; O 1.04 -0.97 -1.95; O 1.57 1.83 0.72; O -1.22 2.38 0.91; Zn -2.63 1.02 0.34; Hf 1.30 -2.49 -0.70; O -1.00 1.36 -2.42; O -1.81 -2.01 -1.29; O 0.87 -0.67 2.88; O -0.06 -2.98 0.86; O 2.64 -1.90 0.87; In -2.18 -2.48 0.75; In -2.26 -0.39 -2.57", "H's_wavenumbers_cm⁻¹": [1430, 1164, 520], "highest_filled_Kohn–Sham_level_with_over_8%_on_H,_where_near_or_over_the_valence_edge_eV": {"r²SCAN": -1.41, "HSE06": -2.29, "DD-PBE0": -2.99, "HISS": -3.06, "HSE06, relaxed": -2.29}, "formation_energy_eV": {"r²SCAN": 1.04, "HSE06": 0.96, "DD-PBE0": 0.62, "HISS": 0.61, "HSE06, relaxed": 0.92}, "of_which_the_images'_correction_in_r²SCAN_eV": 0.08, "to_add_for_a_free_energy_eV": {"for its H, against 0.05 bar of H₂": {"100 °C": 0.31, "250 °C": 0.43}}}, {"charge": "−1", "searched_as": "a hydroxyl beside two trapped electrons", "starting_structures": "94, of which 41 went to another place or bonding, 35 gave electrons to the conduction band and 6 trapped their charge elsewhere in the film", "hydrogen_is": "a hydroxyl", "hydrogen": [{"nearest_O_Å": 0.985, "next_O_Å": 1.98, "between_those_O_Å": 2.94, "nearest_O's_metals": "In at 2.16 Å (4 O), In at 2.29 Å (6 O), In at 2.32 Å (6 O)", "Bader_charge_e": 0.59}], "trapped_electrons": {"of_the_highest_filled_level": "In with 4 O has 19% (and gains 0.57 e), In with 4 O has 17% (and gains 0.57 e)", "closest_of_those_metals": "In–In at 2.63 Å, against 3.45 in the perfect film"}, "from_the_chosen_site_Å": 2.04, "film's_change": {"furthest_move": "O by 1.40 Å", "move_over_0.5_Å": "4 O, 1 Zn and 3 In", "bonds_broken": "5 In–O, 1 Hf–O and 2 Zn–O", "bonds_made": "3 In–O and 1 Zn–O"}, "atoms_within_3.5_Å_xyz": "H 0.00 0.00 0.00; O -0.78 0.32 0.51; O 1.17 -0.88 -1.33; In -1.45 1.62 -1.07; O 0.72 -2.02 1.13; In -1.42 -1.85 0.88; In 2.13 -0.27 1.28; O -1.52 -2.06 -1.33; O 2.63 1.43 0.19; O 0.01 2.99 -0.39; In -0.90 0.94 2.74; O 1.06 0.08 2.99; O -1.46 -1.12 2.84; Hf -0.16 -1.72 -2.92", "H's_wavenumbers_cm⁻¹": [3351, 1038, 860], "trapped_electrons'_Kohn–Sham_level_eV": {"r²SCAN": -0.75, "HSE06": -1.4, "DD-PBE0": -2.08, "HISS": -1.96, "HSE06, relaxed": -1.45}, "formation_energy_eV": {"r²SCAN": 1.08, "HSE06": 0.9, "DD-PBE0": 0.57, "HISS": 0.68, "HSE06, relaxed": 0.86}, "of_which_the_images'_correction_in_r²SCAN_eV": 0.06, "relaxed_at_+1,_in_r²SCAN_at_the_lower_cutoff": {"over_the_form_given_at_+1_eV": 0.93, "film's_furthest_atom_from_its_first_place_Å": 0.74}}], "level_(+1/−1)_from_the_conduction_edge_eV": {"r²SCAN": 0.83, "HSE06": 0.7, "DD-PBE0": 0.38, "HISS": 0.42, "HSE06, relaxed": 0.67}, "that_level_with_each_form_at_−1_eV": {"searched as H⁻ on metal": {"r²SCAN": 0.83, "HSE06": 0.73, "DD-PBE0": 0.41, "HISS": 0.42, "HSE06, relaxed": 0.69}, "searched as a hydroxyl beside two trapped electrons": {"r²SCAN": 0.84, "HSE06": 0.7, "DD-PBE0": 0.38, "HISS": 0.45, "HSE06, relaxed": 0.67}}, "stable_charge_at_the_conduction_edge,_before_any_hop": {"r²SCAN": "+1", "HSE06": "+1", "DD-PBE0": "+1", "HISS": "+1", "HSE06, relaxed": "+1"}, "those_methods_agree_on_it": true, "notes": ["At charge +1, it settled outside the places or the bonding that were searched, and the values are for where it went.", "In the second form at −1, a start whose charge was trapped further off, and so doesn't count as this defect's, lay 0.6 eV lower in the search.", "In the second form at −1, the film doesn't go back once the defect is undone, but in r²SCAN stays 0.52 eV over where it began."], "note_on_the_runs": "A run of rough relaxations has up to four, with the time of all and the steps of the longest.", "run_times": ["rough r²SCAN relaxations of a search, in our DFT code, 60 runs (145 to 146 atoms): 78 to 2,500 s each on 4 vCPUs (AMD EPYC, Intel Xeon).", "relaxations with a learned potential, and not DFT, 2 runs (146 atoms): 8 to 10 s each on one shared H100.", "r²SCAN relaxation and single point, in our DFT code, 5 runs (145 to 146 atoms): 204 to 567 s each on 8 vCPUs (AMD EPYC, Intel Xeon).", "single points in HSE06, DD-PBE0, HISS, with the search for lower states, in our DFT code, 4 runs (145 to 146 atoms): 43 to 47 s each on one H100.", "HSE06 relaxation and single point, in our DFT code, 4 runs (145 to 146 atoms): 22 to 43 s each on one H100.", "r²SCAN force constants by finite differences, in our DFT code, 3 runs (146 atoms): 322 to 1,155 s each on 8 vCPUs (AMD EPYC, Intel Xeon).", "the molecule H₂ in each method, in our DFT code (2 atoms): 128 s on 8 vCPUs (AMD EPYC).", "single points in r²SCAN, HSE06, DD-PBE0, HISS, with the search for lower states, in our DFT code (145 atoms): 110 s on one H100.", "single points in HSE06, with the search for lower states, in our DFT code (145 atoms): 35 s on one H100."]}